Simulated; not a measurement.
{"material": "amorphous SiO₂/largely crystalline HfO₂ with an oxide layer of 75% Ge and 25% Th", "family": "dipole layers between amorphous silica and largely crystalline hafnia", "design": {"dopant": "Ge", "codopant": "Th", "share": 25}, "added_cations_1e14_per_cm2": {"Ge": 5.44, "Th": 1.81}, "method": "Learned potentials made this structure. NEP89 quenched the two films, and PET-MAD relaxed them, and then, with every mass set to 25 u, melted the middle of the stack at 5000 K, held it at 3200 K for 4.5 ps, cooled it to 1400 K in 9 ps and then to 100 K, and relaxed it. r²SCAN at 500 eV (PAW, Γ point, dipole correction) then relaxed it for up to 12 steps, towards 0.12 eV/Å. Atoms tagged 0 stayed where the potentials put them, and those tagged 2 moved as one body. The undoped stacks' and crystalline oxides' values were calculated beforehand in the DFT code, with the same PAW files. A threshold shift is the vacuum step of a blank, which is the same stack with a layer of HfO₂, less this stack's.", "check_against_measurements": "This method missed its check: for six elements, differences between mean shifts were 0.32 V off, where 0.25 was allowed and predicting no change gives 0.44. That supports a large change's direction, and not its size. The other quantities are unchecked. No measured shift was compared for Ge. No measured shift was compared for Th.", "limits": "There is no silicon channel, gate metal or fixed charge, and the layer was put at the interface by hand. The potentials have no explicit long-range electrostatics. PET-MAD's energies favour large dipoles more than r²SCAN's do, so it probably exaggerates differences between layers. The slab's free faces can set its gap. The melt's height is fixed by an assumed volume for each oxide, which the added thickness mostly repeats.", "note": "This is one small glass. Its step scatters from glass to glass by 0.6 to 1.2 V, depending on the layer, so only the mean of many is a prediction. A state's shares are as the DFT code divides it among the atoms, and another division would give other shares.", "zero_of_the_shifts": "The blank only adds HfO₂ to HfO₂, which should shift nothing, yet its vacuum step lies 0.26 ± 0.05 V from that of the stack with no layer, for an unknown cause. So the zero of these shifts is unsure by about that much, and those from the blank were mostly more negative than the measured ones. This layer's mean shift is negative from the blank and positive from the stack with no layer, so the calculation doesn't show which way it moves a threshold.", "threshold_shift_of_all_cells_V": {"mean": -0.106, "standard_error": 0.07, "cells": 124, "mean_from_the_stack_with_no_layer": 0.166}, "r2SCAN": {"vacuum_step_hafnia_less_silica_eV": -0.936, "slab_gap_eV": 4.241, "highest_filled_state_shares": {"O": 0.95, "Si": 0.0, "Hf": 0.04, "Ge": 0.0, "Th": 0.0}, "lowest_empty_state_shares": {"O": 0.5, "Si": 0.01, "Hf": 0.27, "Ge": 0.11, "Th": 0.11}, "threshold_shift_V": 0.14, "largest_force_left_eV_per_angstrom": 0.065, "dopants": {"Ge": {"effective_coordination_number": 4.05, "oxygen_bond_angstrom": 1.766, "share_of_its_oxygens_on_Si": 0.35, "share_of_its_oxygens_on_Hf": 0.48}, "Th": {"effective_coordination_number": 5.47, "oxygen_bond_angstrom": 2.333, "share_of_its_oxygens_on_Si": 0.27, "share_of_its_oxygens_on_Hf": 0.64}}, "Si_O_Si_bridges": 42, "oxygens_on_one_Si": 12, "O_O_bonds": 0}, "structure_from_the_learned_potentials": {"cell_angstrom": [10.5, 10.5, 29.0], "elements": "O Si O O Si O O O Si O O O Si Si O O Si O O Si Si Si O O O O O O O Si Si O O Si O Si Si O Si O O O O O O O Si O O Si O Si O Si O Si O O O Si O O O Si O O Si Si O O O O O O Hf O O Hf O Hf O Hf O O Hf O O O O O O Hf O O Hf Hf O O Hf O Hf O O O O O O Hf Hf Hf O Hf O Hf Hf O Hf O O O O Hf O O O Hf Hf O O Hf O O O Hf O O Hf O O O Hf O O O O O O O O O O Ge Ge O O Th O O Ge O Ge Ge Th O O O O Ge", "tags": "111010011110011110000000011011011100110100001000111110100110100100001011222122221211212122112121111122112111112221121122112212211222121112221221111111111111111111111111", "positions_angstrom": [[0.603, 8.355, 12.49], [9.558, 8.09, 12.031], [5.899, 6.073, 9.088], [5.727, 4.44, 7.261], [5.91, 8.328, 10.879], [9.86, 3.636, 5.861], [4.069, 10.345, 7.599], [3.4, 6.638, 16.431], [2.142, 1.647, 13.562], [6.924, 3.866, 9.646], [0.503, 4.847, 12.741], [3.89, 1.062, 5.257], [5.192, 7.603, 6.045], [6.033, 1.016, 11.048], [0.709, 5.148, 10.107], [3.179, 5.846, 9.167], [1.593, 6.223, 9.265], [2.062, 2.992, 5.61], [9.553, 6.292, 6.019], [6.739, 4.906, 8.418], [4.602, 10.347, 6.054], [10.162, 10.208, 6.487], [0.714, 2.523, 7.797], [4.682, 3.587, 5.173], [3.867, 2.398, 7.516], [9.043, 4.188, 14.76], [2.344, 1.887, 11.981], [0.279, 1.008, 5.689], [8.93, 2.312, 9.056], [8.425, 8.57, 9.35], [3.622, 2.554, 5.896], [1.557, 7.606, 10.122], [2.965, 1.229, 9.522], [0.749, 3.885, 16.931], [6.201, 0.14, 6.222], [4.479, 6.776, 8.889], [1.906, 8.378, 11.504], [0.51, 1.303, 10.24], [4.22, 1.172, 8.541], [2.234, 9.892, 11.138], [7.399, 4.626, 5.285], [4.439, 8.884, 5.347], [8.222, 4.952, 7.732], [5.248, 6.187, 5.25], [5.499, 1.303, 9.52], [1.017, 6.368, 7.726], [5.783, 4.693, 5.668], [9.318, 7.638, 8.354], [9.418, 6.543, 11.526], [10.168, 5.114, 11.373], [6.072, 9.904, 11.203], [2.003, 0.931, 10.74], [0.738, 2.333, 13.991], [8.778, 4.847, 6.185], [7.244, 7.816, 10.146], [7.301, 9.563, 6.724], [8.658, 9.953, 5.946], [3.431, 2.32, 14.367], [2.99, 7.664, 12.463], [10.303, 7.266, 7.11], [7.465, 1.777, 11.156], [10.142, 0.188, 8.041], [4.367, 7.405, 7.415], [8.114, 2.98, 10.278], [7.586, 9.566, 8.327], [0.325, 8.695, 6.456], [10.347, 1.604, 8.808], [0.586, 2.57, 6.182], [9.096, 3.917, 11.167], [6.732, 8.081, 6.322], [9.31, 9.028, 10.673], [4.589, 8.013, 9.967], [8.742, 9.47, 21.813], [5.243, 6.748, 22.012], [1.744, 8.222, 23.398], [8.698, 0.271, 18.329], [3.485, 1.826, 23.822], [10.489, 0.385, 22.292], [5.236, 4.218, 21.815], [10.49, 5.634, 22.299], [3.454, 10.123, 16.383], [5.245, 8.221, 23.402], [3.511, 8.143, 19.477], [6.866, 8.167, 19.746], [6.991, 0.384, 22.299], [2.008, 6.199, 18.626], [6.988, 1.823, 23.827], [5.514, 0.135, 17.896], [10.493, 9.517, 23.765], [1.741, 6.747, 22.01], [8.689, 7.64, 18.189], [6.855, 6.723, 18.192], [1.739, 1.498, 22.006], [5.502, 0.855, 15.202], [8.737, 2.97, 23.403], [1.804, 9.538, 19.55], [3.55, 0.056, 20.168], [7.357, 2.399, 16.865], [7.407, 4.043, 15.834], [6.908, 0.153, 20.184], [1.737, 2.969, 23.399], [6.996, 9.517, 23.775], [3.475, 4.775, 20.247], [7.44, 8.92, 15.778], [3.492, 7.077, 23.822], [10.154, 7.412, 15.898], [4.994, 2.521, 18.752], [5.369, 4.196, 19.761], [10.417, 1.382, 18.449], [0.155, 7.112, 17.912], [10.489, 1.822, 23.823], [3.49, 5.634, 22.297], [8.742, 6.748, 22.011], [5.499, 9.486, 16.026], [1.561, 4.495, 19.66], [8.74, 1.5, 22.01], [8.722, 9.186, 19.694], [7.853, 4.935, 17.797], [3.495, 9.52, 23.773], [10.494, 7.075, 23.826], [10.368, 2.996, 19.614], [8.791, 4.375, 19.564], [5.248, 9.468, 21.817], [5.241, 1.496, 22.013], [7.035, 5.533, 20.107], [8.744, 8.221, 23.4], [6.99, 5.633, 22.3], [10.39, 5.554, 20.23], [4.977, 5.77, 18.518], [3.49, 0.384, 22.296], [6.98, 4.266, 23.776], [1.747, 9.469, 21.812], [10.448, 4.983, 17.828], [5.237, 2.972, 23.401], [7.305, 2.992, 19.79], [0.033, 0.168, 20.171], [5.223, 9.403, 19.603], [8.731, 4.22, 21.818], [6.994, 7.074, 23.827], [1.737, 4.218, 21.816], [6.925, 1.483, 18.538], [10.482, 4.266, 23.772], [3.486, 4.269, 23.773], [5.808, 7.467, 12.251], [2.035, 3.46, 17.896], [5.148, 1.554, 12.3], [1.55, 8.562, 17.588], [5.298, 8.113, 17.666], [0.087, 8.263, 19.644], [10.289, 9.901, 15.289], [1.744, 0.669, 18.242], [4.466, 7.299, 13.324], [4.555, 5.448, 15.729], [8.714, 8.358, 13.387], [10.392, 2.536, 16.795], [3.67, 1.792, 17.045], [4.29, 5.703, 14.001], [2.128, 0.098, 13.944], [0.164, 3.961, 14.197], [4.394, 3.836, 16.343], [3.616, 6.916, 18.19], [5.191, 2.075, 13.976], [1.83, 8.948, 15.303], [6.254, 3.395, 14.299], [1.211, 4.521, 15.517], [4.493, 8.468, 14.609], [6.264, 5.857, 16.076], [9.062, 8.673, 15.136]]}, "structure_after_r2SCAN": {"cell_angstrom": [10.5, 10.5, 29.0], "elements": "O Si O O Si O O O Si O O O Si Si O O Si O O Si Si Si O O O O O O O Si Si O O Si O Si Si O Si O O O O O O O Si O O Si O Si O Si O Si O O O Si O O O Si O O Si Si O O O O O O Hf O O Hf O Hf O Hf O O Hf O O O O O O Hf O O Hf Hf O O Hf O Hf O O O O O O Hf Hf Hf O Hf O Hf Hf O Hf O O O O Hf O O O Hf Hf O O Hf O O O Hf O O Hf O O O Hf O O O O O O O O O O Ge Ge O O Th O O Ge O Ge Ge Th O O O O Ge", "tags": "111010011110011110000000011011011100110100001000111110100110100100001011222122221211212122112121111122112111112221121122112212211222121112221221111111111111111111111111", "positions_angstrom": [[0.556, 8.362, 12.443], [9.512, 8.099, 11.967], [5.899, 6.073, 9.086], [5.727, 4.44, 7.261], [5.907, 8.333, 10.861], [9.86, 3.636, 5.861], [4.069, 10.345, 7.599], [3.218, 6.662, 16.249], [2.026, 1.697, 13.475], [6.906, 3.85, 9.63], [0.482, 4.927, 12.655], [3.89, 1.062, 5.257], [5.192, 7.603, 6.045], [6.032, 1.014, 11.017], [0.7, 5.141, 10.05], [3.178, 5.855, 9.182], [1.592, 6.228, 9.247], [2.062, 2.992, 5.61], [9.553, 6.292, 6.019], [6.739, 4.906, 8.418], [4.602, 10.347, 6.054], [10.162, 10.208, 6.487], [0.714, 2.523, 7.797], [4.682, 3.587, 5.173], [3.867, 2.398, 7.516], [8.921, 4.278, 14.568], [2.323, 1.93, 11.913], [0.279, 1.008, 5.689], [8.92, 2.304, 9.029], [8.418, 8.571, 9.336], [3.622, 2.554, 5.896], [1.486, 7.638, 10.045], [2.953, 1.23, 9.498], [0.606, 3.926, 16.76], [6.201, 0.14, 6.222], [4.479, 6.776, 8.889], [1.843, 8.389, 11.431], [0.489, 1.296, 10.238], [4.22, 1.172, 8.541], [2.218, 9.898, 11.099], [7.399, 4.626, 5.285], [4.439, 8.884, 5.347], [8.222, 4.952, 7.732], [5.248, 6.187, 5.25], [5.515, 1.287, 9.485], [1.017, 6.368, 7.726], [5.783, 4.693, 5.668], [9.318, 7.638, 8.354], [9.388, 6.569, 11.41], [10.14, 5.14, 11.29], [6.077, 9.906, 11.2], [1.99, 0.936, 10.709], [0.61, 2.384, 13.845], [8.778, 4.847, 6.185], [7.243, 7.813, 10.136], [7.301, 9.563, 6.724], [8.658, 9.953, 5.946], [3.316, 2.346, 14.287], [2.929, 7.613, 12.316], [10.303, 7.266, 7.11], [7.468, 1.765, 11.137], [10.142, 0.188, 8.041], [4.367, 7.405, 7.415], [8.104, 2.969, 10.252], [7.586, 9.566, 8.327], [0.325, 8.695, 6.456], [10.347, 1.604, 8.808], [0.586, 2.57, 6.182], [9.086, 3.924, 11.119], [6.732, 8.081, 6.322], [9.29, 9.072, 10.638], [4.595, 8.036, 9.935], [8.562, 9.549, 21.598], [5.063, 6.826, 21.797], [1.564, 8.301, 23.183], [8.511, 0.329, 18.113], [3.305, 1.905, 23.607], [10.309, 0.464, 22.077], [5.056, 4.297, 21.601], [10.31, 5.713, 22.084], [3.319, 10.14, 16.21], [5.065, 8.3, 23.188], [3.336, 8.203, 19.322], [6.675, 8.25, 19.54], [6.811, 0.462, 22.084], [1.85, 6.24, 18.463], [6.808, 1.902, 23.612], [5.358, 0.198, 17.7], [10.313, 9.596, 23.55], [1.561, 6.826, 21.795], [8.525, 7.703, 18.045], [6.686, 6.808, 17.993], [1.559, 1.577, 21.791], [5.408, 0.887, 15.054], [8.557, 3.049, 23.188], [1.623, 9.596, 19.346], [3.364, 0.152, 19.935], [7.248, 2.504, 16.695], [7.287, 4.14, 15.658], [6.738, 0.232, 19.978], [1.557, 3.048, 23.184], [6.816, 9.596, 23.56], [3.301, 4.809, 20.039], [7.285, 8.908, 15.653], [3.312, 7.156, 23.607], [9.974, 7.394, 15.779], [4.833, 2.559, 18.593], [5.193, 4.264, 19.55], [10.22, 1.427, 18.214], [-0.014, 7.137, 17.784], [10.309, 1.902, 23.608], [3.31, 5.713, 22.082], [8.562, 6.827, 21.796], [5.349, 9.525, 15.856], [1.389, 4.542, 19.466], [8.56, 1.579, 21.795], [8.534, 9.261, 19.491], [7.702, 5.04, 17.595], [3.315, 9.599, 23.558], [10.314, 7.154, 23.611], [10.166, 3.043, 19.386], [8.615, 4.445, 19.362], [5.068, 9.547, 21.602], [5.061, 1.575, 21.798], [6.856, 5.611, 19.898], [8.564, 8.3, 23.185], [6.81, 5.712, 22.085], [10.216, 5.636, 20.007], [4.797, 5.847, 18.329], [3.31, 0.463, 22.081], [6.8, 4.345, 23.562], [1.567, 9.548, 21.597], [10.297, 5.02, 17.646], [5.057, 3.05, 23.186], [7.135, 3.076, 19.572], [-0.145, 0.256, 19.953], [5.039, 9.48, 19.407], [8.551, 4.299, 21.604], [6.814, 7.152, 23.612], [1.557, 4.297, 21.601], [6.754, 1.56, 18.337], [10.302, 4.344, 23.558], [3.306, 4.348, 23.559], [5.771, 7.447, 12.212], [1.871, 3.48, 17.734], [5.09, 1.586, 12.202], [1.434, 8.545, 17.436], [5.089, 8.182, 17.491], [-0.081, 8.348, 19.468], [10.137, 9.909, 15.237], [1.53, 0.681, 17.985], [4.378, 7.268, 13.215], [4.386, 5.458, 15.597], [8.627, 8.352, 13.29], [10.235, 2.595, 16.574], [3.495, 1.798, 16.922], [4.134, 5.675, 13.86], [1.965, 0.149, 13.837], [0.051, 4.015, 14.064], [4.26, 3.864, 16.236], [3.431, 6.997, 18.003], [5.076, 2.127, 13.869], [1.7, 8.969, 15.174], [6.109, 3.468, 14.158], [1.106, 4.574, 15.369], [4.356, 8.485, 14.45], [6.088, 5.927, 15.89], [8.92, 8.68, 15.041]]}, "run_times": ["melt and quench of 2 cells with the learned potential PET-MAD, 64 runs (168 atoms): 2,076 to 5,942 s each on 4 vCPUs (AMD EPYC, Intel Xeon).", "r²SCAN relaxation, 127 runs (168 atoms): 163 to 1,431 s each on 16 vCPUs (AMD EPYC, Intel Xeon).", "HSE06 single point, 4 runs (168 atoms): 518 to 877 s each on 16 vCPUs (AMD EPYC, Intel Xeon)."]}